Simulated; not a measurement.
{"title": "GaCl₃(g) → GaCl₂* + Cl*, at two bonded surface atoms (bare Ge and bare Ge) on otherwise H-covered Ge(110)", "sort": "dissociative adsorption", "process": "epitaxy on Ge from the vapour, or its doping, pretreatment or contamination", "equation": "GaCl₃(g) → GaCl₂* + Cl*", "surface": "H-covered Ge(110): unreconstructed. Each dangling bond bears H, except at the reacting site. The site is two bonded surface atoms (Ge and Ge), which are bare. What it costs to uncover a site isn't counted. In the equation, * marks a group on the surface.", "molecules": ["gallium trichloride"], "series": [{"series": "dissociative adsorption, as the reaction changes (crystal: Ge; face: (110); cover of the other sites: H; at two bonded surface atoms (bare Ge and bare Ge))", "what_changes": "the reaction", "here": "GaCl₃(g) → GaCl₂* + Cl*"}, {"series": "dissociative adsorption, as the crystal changes (reaction: GaCl₃(g) → GaCl₂* + Cl*; face: (110); cover of the other sites: H; site: two bonded surface atoms)", "what_changes": "the crystal", "here": "Ge, at two bonded surface atoms (bare Ge and bare Ge)"}, {"series": "dissociative adsorption, as the face changes (reaction: GaCl₃(g) → GaCl₂* + Cl*; crystal: Ge; cover of the other sites: H)", "what_changes": "the face", "here": "(110), at two bonded surface atoms (bare Ge and bare Ge)"}], "method": {"slab": "The slab has 5 atomic layers, and was built at the bulk's r²SCAN+rVV10 lattice constants. Its lowest layer is held, as is the underside's ending of H. The top's reconstruction and cover were chosen, and weren't tested against others. For this record DFT relaxed all but the 24 held atoms of the slab's 82 (Ge₆₀H₂₂), in a periodic cell of 12.00 by 11.31 Å at 90° (1.36 nm²) that is 27.5 Å high.", "dft": "Plane-wave PAW DFT in our DFT code, with a cutoff of 510 eV (around which the plane waves fade out), a 2×2 mesh of k-points shifted from Γ by 0.5 and 0.5 of a step, Gaussian smearing of 0.02 eV and a dipole correction. Each gas is one molecule in a box, at the same cutoff. Structures were converged on r²SCAN+rVV10's own forces, to 0.03 eV/Å unless a doubt says otherwise, by our optimiser, in which a learned potential only chooses the next point. Each energy is then a single point with a search for lower electronic states, magnetic ones included. The values in HSE06-D3(BJ), rev-vdW-DF2 and RPBE are such single points on r²SCAN+rVV10's structures, and not those methods' own minima or saddles. RPBE has no dispersion term, so can put a state that dispersion binds, as it does a large adsorbed molecule, far too high.", "search": "Paths were searched with the potential PET-MAD (PET-MAD-S 1.6, learned from r²SCAN without spin), with D3(BJ) added. From 2 choices of reacting atoms it relaxed 308 poses with the bonds half made, tried to climb from 27 of them to saddles, and drove the bonds from 30 other starts, and found 29 paths, repeats included. 2 of the lowest paths were then tried in DFT. A path, or another reaction altogether, may exist.", "zero_point_terms": "They are harmonic, from the vibrations of 12 atoms at and around the reacting bonds, with all the others held. Each is for r²SCAN+rVV10's own states, and needn't suit a method whose value is between others.", "warnings": "The optimiser's points go through the program's interface for dynamics, which can warn of a trajectory's energy whenever the search jumps to an unrelated structure. A real change of electronic state at a given structure shows against its single point, and is then listed as a doubt."}, "known_errors": ["This sort of step missed our check against measurements. Against 3 measured activation energies of hydrides' and HCl's sticking on Si(001) and Ge(001), with zero-point terms added and the lowest of our mechanisms for each, r²SCAN+rVV10 was off by 0.33 eV on average (98% of their mean size), and too low in each. On the same structures the error was 0.26 eV (77%) in HSE06-D3(BJ), 0.21 eV (62%) in rev-vdW-DF2, 0.19 eV (57%) in RPBE. An apparent activation energy of sticking is only a rough measure of the saddle's energy from the gas.", "In 94 random steps of this kind, a second search with two to four times the tries found a path more than 0.1 eV lower, or one with no barrier, in 6, where barriers averaged 1.0 eV. Six slower ones hadn't ended, and neither search can find a mechanism that wasn't among its routes.", "On our structures, mostly of non-metals, VASP's single points repeated 133 of r²SCAN+rVV10's barriers to 0.008 eV on average (1% of their mean size), and 159 reaction energies to 0.012 eV (1%). A finer k-mesh moved such values by under 0.01 eV on average (under 1%), and by 0.17 eV at most.", "Energies are electronic ones, extrapolated to no smearing, with no zero-point, thermal or entropy terms and no spin–orbit coupling. They hold for this slab and coverage, and the slab's size wasn't varied for this case."], "doubts": ["Some of these results are doubtful; see the notes after them."], "reacting_bonds": {"where_the_product's_search_began": "GaCl₂ goes to a surface Ge atom and Cl to the other", "bonds_to_form": ["Ga83–Ge4", "Cl84–Ge8"], "bonds_to_break": ["Ga83–Cl84"]}, "outcome": "No path for this step was found, so the barrier is unknown. One search ended thus: “It reacted in another way first.” The product is the lowest that a separate search with the potential found, relaxed by DFT.", "values": [{"quantity": "barrier", "definition": "No path was found.", "eV": null}, {"quantity": "reaction energy", "definition": "The energy of the surface after the step less that of the reactants apart. It's negative where the step releases energy.", "eV": {"r²SCAN+rVV10": -2.06, "HSE06-D3(BJ)": -2.27, "rev-vdW-DF2": -1.72, "RPBE": -0.94}, "agreement": "The slab's 3 methods with dispersion agree on the sign, and span 0.55 eV, or 27% of r²SCAN+rVV10's value. RPBE, without dispersion, has the same sign as r²SCAN+rVV10.", "zero_point_term_to_add_eV": {"r²SCAN+rVV10": 0.03}}], "states": {"about": "All of these are r²SCAN+rVV10's, unless a key names another method. An atom's number is its place in the cell, and a bonded neighbour is any atom within about 1.3 times the sum of the covalent radii, which at a saddle can be a mere contact. Energies count from the surface before the step, with any arriving gas far away. Stiff vibrations are the harmonic ones above 1300 cm⁻¹, of the atoms around the reacting bonds alone. Bader's charges are left out where their basins were doubtful, and on a slab with covalent bonds between like atoms, where their signs can mislead. Löwdin's are on another scale, and are too positive by the electrons that their orbitals miss, as their mean shows. A slab's gap and edges are those of the whole thin slab at its k-points, surface states and underside included, so they aren't the material's own. Those points omit Γ, so they can overstate even the slab's gap, and serve only to compare states. Where a molecule has no bound empty level, its LUMO is a state of its box. The dipole is the whole cell's, and is positive where its positive end is on top.", "in_order": [{"state": "the surface before the step", "is": "a minimum", "stiff_vibrations_per_cm": [2015, 2043], "bonded_neighbours_Å": {"Ge4": "Ge8 2.43, Ge7 2.43, Ge16 2.43", "Ge8": "Ge4 2.43, Ge5 2.50, Ge20 2.57"}, "loewdin_charges_e": {"Ge4": 0.18, "Ge8": -0.08, "mean of all atoms": 0.03}, "gap_eV": {"r²SCAN+rVV10": 0.98, "HSE06-D3(BJ)": 1.33}, "band_edges_from_the_vacuum_eV": {"r²SCAN+rVV10": {"highest_filled": -5.0, "lowest_empty": -4.02}, "HSE06-D3(BJ)": {"highest_filled": -5.14, "lowest_empty": -3.81}}, "dipole_e_Å": -0.06}, {"state": "the arriving gas", "is": "a molecule of GaCl₃", "lengths_Å": {"Ga83–Cl84": 2.1}, "bonded_neighbours_Å": {"Ga83": "Cl84 2.10, Cl85 2.10, Cl86 2.10", "Cl84": "Ga83 2.10"}, "loewdin_charges_e": {"Ga83": 0.85, "Cl84": -0.21, "mean of all atoms": 0.05}, "homo_lumo_gap_eV": {"r²SCAN+rVV10": 5.66, "HSE06-D3(BJ)": 6.6}}, {"state": "the surface after the step", "is": "a minimum", "energy_eV": -2.06, "lengths_Å": {"Ga83–Ge4": 2.41, "Cl84–Ge8": 2.2, "Ga83–Cl84": 4.0}, "stiff_vibrations_per_cm": [2058, 2076], "bonded_neighbours_Å": {"Ge4": "Ga83 2.41, Ge8 2.44, Ge7 2.44, Ge16 2.45", "Ge8": "Cl84 2.20, Ge5 2.43, Ge4 2.44, Ge20 2.44", "Ga83": "Cl85 2.14, Cl86 2.15, Ge4 2.41", "Cl84": "Ge8 2.20"}, "loewdin_charges_e": {"Ge4": -0.08, "Ge8": 0.32, "Ga83": 0.57, "Cl84": -0.27, "mean of all atoms": 0.03}, "gap_eV": {"r²SCAN+rVV10": 2.07, "HSE06-D3(BJ)": 2.44}, "band_edges_from_the_vacuum_eV": {"r²SCAN+rVV10": {"highest_filled": -5.73, "lowest_empty": -3.66}, "HSE06-D3(BJ)": {"highest_filled": -5.91, "lowest_empty": -3.47}}, "dipole_e_Å": -0.57}]}, "structures": {"about": "Positions in Å of the reacting groups and the atoms that hold them, with the vacuum along +z. The slab is periodic in its plane, so two bonded atoms may be printed a cell apart. The minima and saddles are r²SCAN+rVV10's.", "the surface before the step": "Ge4 2.23 4.63 14.85; Ge5 5.94 4.33 15.20; Ge7 0.05 5.66 15.14; Ge8 4.10 5.95 15.66; Ge16 2.03 2.82 13.22; Ge20 3.94 6.99 13.31", "the surface after the step": "Ge4 1.98 4.24 15.18; Ge5 6.04 4.23 15.20; Ge7 -0.01 5.65 15.19; Ge8 4.01 5.58 15.11; Ge16 2.00 2.78 13.22; Ge20 4.01 7.10 13.20; Ga83 2.02 3.31 17.40; Cl84 3.94 6.78 16.96; Cl85 3.75 2.83 18.55; Cl86 0.22 3.22 18.58"}, "notes_on_the_results": {"doubts": ["One of the potential's lowest adsorbed complexes reacted as DFT relaxed it, by this step or another, so there may be a way with no barrier, or a deeper well before the saddle."]}, "run_times": ["relaxations with the learned potential PET-MAD and D3(BJ) (82 atoms): 18 s on 8 vCPUs (Intel Xeon).", "search for the step's paths with the learned potential PET-MAD and D3(BJ), 2 runs (86 atoms): 687 to 2,260 s each on 16 vCPUs (AMD EPYC).", "r²SCAN+rVV10 relaxation in our DFT code, with the learned potential PET-MAD choosing the steps, 7 runs (82 to 86 atoms): 131 to 543 s each on 16 vCPUs (AMD EPYC, Intel Xeon).", "r²SCAN+rVV10 single point in our DFT code, with a search for lower electronic states, 7 runs (82 to 86 atoms): 120 to 360 s each on 16 vCPUs (AMD EPYC, Intel Xeon).", "r²SCAN+rVV10 relaxation of a molecule in our DFT code, with the learned potential PET-MAD choosing the steps (4 atoms): 15 s on 8 vCPUs (AMD EPYC).", "r²SCAN+rVV10 single point of a molecule in our DFT code, with a search for lower electronic states (4 atoms): 17 s on 8 vCPUs (AMD EPYC).", "r²SCAN+rVV10 search for saddles and their ends in our DFT code, with the learned potential PET-MAD choosing the steps, 2 runs (86 atoms): 11,910 to 13,495 s each on 16 vCPUs (Intel Xeon).", "search for the lowest product with the learned potential PET-MAD and D3(BJ) (86 atoms): 176 s on 16 vCPUs (AMD EPYC).", "rev-vdW-DF2 single point of a molecule in our DFT code, with a search for lower electronic states (4 atoms): 13 s on 8 vCPUs (AMD EPYC).", "RPBE single point of a molecule in our DFT code, with a search for lower electronic states (4 atoms): 8 s on 8 vCPUs (AMD EPYC).", "HSE06-D3(BJ) single point of a molecule in our DFT code, with a search for lower electronic states (4 atoms): 15 s on 8 vCPUs (AMD EPYC).", "rev-vdW-DF2 single point in our DFT code, with a search for lower electronic states, 2 runs (82 to 86 atoms): 114 to 182 s each on 16 vCPUs (AMD EPYC, Intel Xeon).", "RPBE single point in our DFT code, with a search for lower electronic states, 2 runs (82 to 86 atoms): 80 to 160 s each on 16 vCPUs (AMD EPYC, Intel Xeon).", "HSE06-D3(BJ) single point in our DFT code, with a search for lower electronic states (82 atoms): 23 s on one H200.", "HSE06-D3(BJ) single point in our DFT code, with a search for lower electronic states (86 atoms): 1,302 s on 16 vCPUs (Intel Xeon).", "r²SCAN+rVV10 force constants by finite differences in our DFT code, 2 runs (82 to 86 atoms): 974 to 1,132 s each on 16 vCPUs (AMD EPYC).", "r²SCAN+rVV10 force constants by finite differences in our DFT code (4 atoms): 50 s on 8 vCPUs (AMD EPYC)."]}